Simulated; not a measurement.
{"material": "amorphous Hf₄₃Y₃₇La₁₅Al₅ oxide", "nominal_atomic_percent": {"Al": 1.84, "Hf": 15.84, "La": 5.52, "O": 63.17, "Y": 13.63}, "how_its_cells_were_made": "The learned potential PET-MAD-S 1.6 cooled 6 melts of about 101 atoms (starting temperature 4300 to 4500 K) at 95 to 290 K/ps, with its pressure corrected to DFT's, to 45% of their starting temperature, and then to 300 K in a few ps. VASP, in r²SCAN+rVV10 without spin, then relaxed each glass's atoms and volume at 0 K. Springs kept the hot anions from pairing. So fast a quench leaves more disorder than a real glass has, and the composition may really crystallise or unmix.", "cell": "Number 1 of 6. One cell's values scatter about the glass's.", "atoms_in_the_cell": {"Al": 2, "Hf": 16, "La": 6, "O": 65, "Y": 14}, "structure": {"method": "A learned potential's quench, last relaxed in r²SCAN+rVV10 by our DFT code.", "cubic_cell_side_angstrom": 11.18, "positions_angstrom": {"Al": [[3.44, 10.78, 5.6], [7.5, 7.53, 3.41]], "Hf": [[9.16, 7.3, 7.32], [3.78, 1.18, 2.11], [5.39, 2.25, 8.58], [9.09, 2.35, 9.61], [1.3, 3.68, 4.07], [4.32, 2.53, 5.13], [3.77, 7.79, 9.36], [11.07, 1.22, 7.08], [5.74, 7.72, 0.68], [1.25, 2.03, 11.14], [2.07, 3.45, 7.87], [4.92, 5.54, 3.16], [10.47, 4.42, 6.65], [0.75, 0.42, 3.6], [2.64, 11.04, 8.56], [7.62, 1.42, 6.84]], "La": [[7.4, 5.57, 9.58], [6.41, 10.61, 3.07], [3.96, 4.42, 10.86], [5.79, 8.52, 6.48], [7.18, 4.78, 5.68], [1.75, 9.57, 0.47]], "O": [[5.18, 1.59, 3.52], [6.08, 8.25, 2.57], [10.44, 9.55, 11.15], [2.56, 1.9, 3.8], [1.77, 1.51, 7.81], [8.64, 0.55, 10.35], [0.47, 2.86, 5.96], [9.15, 7.49, 2.77], [3.28, 10.47, 2.21], [7.53, 2.94, 8.44], [7.35, 6.45, 0.57], [9.6, 5.38, 8.28], [11.1, 2.34, 3.26], [2.79, 3.67, 5.9], [4.33, 9.0, 11.1], [9.35, 5.87, 5.71], [1.33, 7.96, 2.3], [5.13, 6.43, 10.18], [6.48, 0.49, 8.2], [10.47, 8.23, 5.77], [0.59, 5.21, 5.18], [3.27, 7.12, 7.55], [1.07, 5.14, 7.62], [8.69, 7.63, 9.46], [4.19, 0.77, 9.41], [8.32, 3.69, 10.95], [10.97, 7.84, 8.33], [1.96, 10.42, 4.71], [8.47, 9.23, 7.23], [7.13, 9.22, 0.32], [4.03, 6.78, 1.75], [9.26, 0.76, 7.87], [2.29, 6.59, 10.53], [2.86, 2.59, 0.99], [0.95, 0.54, 1.53], [10.6, 6.08, 0.29], [3.91, 1.06, 6.4], [10.48, 2.38, 0.21], [7.49, 8.79, 4.64], [8.06, 0.92, 2.18], [0.38, 10.52, 7.73], [2.25, 9.18, 9.35], [10.28, 10.54, 3.1], [5.23, 4.14, 1.75], [5.97, 2.62, 6.46], [3.98, 3.71, 8.41], [10.62, 0.57, 5.25], [1.46, 0.38, 10.19], [7.14, 6.58, 7.22], [6.86, 5.95, 3.72], [5.72, 3.04, 10.37], [8.27, 3.58, 2.76], [1.82, 7.6, 4.99], [8.87, 3.0, 5.96], [3.17, 9.82, 7.02], [4.71, 9.95, 4.73], [7.73, 0.46, 5.08], [5.03, 4.4, 4.83], [5.32, 8.93, 8.69], [10.66, 2.88, 8.36], [4.49, 7.07, 4.7], [5.43, 0.75, 1.01], [2.82, 4.98, 3.38], [1.71, 3.65, 9.97], [0.31, 4.92, 2.64]], "Y": [[3.25, 8.55, 3.57], [6.77, 2.67, 1.25], [2.95, 5.9, 5.74], [9.1, 7.82, 0.51], [10.99, 6.94, 4.07], [0.32, 6.08, 9.48], [9.76, 4.31, 1.4], [9.04, 1.95, 3.93], [9.81, 0.21, 1.05], [5.89, 10.53, 10.2], [1.8, 6.1, 1.52], [9.71, 9.88, 9.0], [9.28, 9.9, 5.18], [1.29, 8.61, 6.9]]}}, "density": {"method": "The volume that VASP's r²SCAN+rVV10 gave after the learned potential's quench.", "known_error": "It was 4% from the measured density (root mean square) in 45 oxide glasses and dense films.", "g_per_cm3": 7.16}, "thermal_conductivity": {"method": "Calculated by the harmonic theory of Allen and Feldman, in r²SCAN+rVV10 without spin, by our plane-wave PAW DFT code. That relaxed the cell's atoms again at its volume, to 0.003 eV/Å, and found its force constants by perturbation theory, at 500 eV and Γ. They were interpolated to 4×4×4 wavevectors, with the long-ranged forces of the Born charges. A mode's diffusivity sums its couplings to the others by the heat flux, and we gave that sum's delta function a Gaussian's standard deviation of 1 meV, which is four spacings of the lower half of the modes. The modes have Bose–Einstein statistics, and the structure is frozen at every temperature. Anharmonicity, the long free paths of sound waves, any electrons' heat and a film's interfaces are left out.", "known_error": "It usually reads low, and it failed its check on films. For about 55 bulk oxide glasses at room temperature, it gave a median 0.8 of the measured value, and 0.65 to 1.1 for eight in ten. About a quarter of those were measured as diffusivities, which we multiplied by our own heat capacities. For 19 oxide and nitride films the median was 0.8 too, but that range was 0.5 to 1.6, and it predicted the changes between one laboratory's films no better than assuming none. In–Zn and In–Ga–Zn oxides read 0.45 to 0.75, and no oxide of Hf or Zr could be checked. Other temperatures are nearly unchecked, and the cold values can be much lower still, as Si₃N₄'s was at 100 K.", "cautions": ["Some of these results are doubtful; see the notes after them."], "at_300_k_w_per_m_k": 0.826, "along_x_y_and_z_at_300_k_w_per_m_k": [0.807, 0.793, 0.879], "by_temperature_w_per_m_k": {"100 K": 0.434, "150 K": 0.589, "200 K": 0.699, "250 K": 0.774, "300 K": 0.826, "400 K": 0.889, "500 K": 0.922, "600 K": 0.942}, "notes_on_the_results": {"cautions": ["In this cell, the Bragg reflections are near or over our limit for a glass, so there may be some crystalline order."]}}, "dielectric_response": {"method": "Perturbation theory in r²SCAN+rVV10 by our DFT code, on a shifted 2×2×2 mesh, with the ions' part from the harmonic modes at Γ. One soft mode can dominate that part in a cell.", "known_error": "These weren't themselves checked against measurements. In 356 oxide cells both constants were a median 2% above those of a method in VASP, whose static constant erred by about 25% against measured oxides. That one was 1.6 to 1.8 times too high for five of nine films with much La or Zr, and only 0.4 to 0.6 of the four highest measured constants, those of Nb₂O₅, SrTa₂O₆, LaLuO₃ and a bismuth borate.", "electronic_dielectric_constant": 4.13, "static_dielectric_constant": 22.8, "mean_born_charges_e": {"Al": 2.73, "Hf": 4.73, "La": 4.18, "O": -2.45, "Y": 3.8}}, "notes_on_the_results": {"remarks": ["1 of the 6 melts showed Bragg peaks at first, and ended amorphous only when cooled again, faster."]}, "run_times": ["r²SCAN+rVV10 relaxation, perturbation theory with a field and Allen–Feldman sums in our DFT code (103 atoms): 912 s on 16 vCPUs (AMD EPYC)."]}